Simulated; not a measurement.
{"material": "amorphous Ge₁₅Te₅₅S₂₄Se₆", "family": "selector and phase-change alloys", "design": {"base": "Te", "second": "Ge", "second_percent": 15, "third": "Se", "third_percent": 6, "fourth": "S", "fourth_percent": 24}, "nominal_atomic_percent": {"Ge": 15.0, "S": 24.0, "Se": 6.0, "Te": 55.0}, "method": "One cell of this glass, which learned potentials quenched from the melt and DFT then relaxed. One cell's values scatter about the glass's. The melts were cooled under a load, which was chosen to bring six trial glasses near their measured densities. So fast a quench leaves more disorder than a real glass has, and the composition may really crystallise or unmix. VASP then calculated the cells in r²SCAN+rVV10 at one k-point, without spin. A cell counts as relaxed if no force is over 0.15 eV/Å. A learned potential proposes how the ions follow a strain or a field, and directions in which it slides are pinned. That can leave one cell's modulus a fifth too high. The moduli are Voigt's averages, an upper bound. Neighbours are counted within 0.4 Å of the sum of their covalent radii but not across four-membered rings, and their means are over the atoms. The mean bond length averages each kind of bond's median. The formation energy is from the elements' crystals and molecules, whose runs had their own cutoff and k-meshes, with no correction. The electrons' responses are plain r²SCAN's. The spectrum is of independent electrons on a finer mesh, with the empty bands raised by HSE06's shift. Tauc's line is fitted where α is 100,000 to 400,000 per cm. The index is at 1550 nm, from that spectrum alone. The index leaves out the defects' absorption, below the Tauc gap or under 0.25 eV in r²SCAN. A nearly gapless cell's index can be a fifth from the others'.", "check_against_measurements": {"summary": "Against measurements on chalcogenide films and glasses, this method's mean error, and its root-mean-square error in a change, were: density 3% low and 4% (32 cases, and 1 with no value); Young's modulus 14% low and 20% (32 cases); index 7% high and 11% (18 cases); dielectric constant κ 4% high and 24% (8 cases, and 2 with no value); Tauc gap 22% low and 29% (27 cases). Over amorphous materials of all sorts, they were 1% high and 2% for 50 bond lengths, and 1% high and 13% for 53 coordination numbers. Between like materials the Tauc gap did no better than predicting no change. There were too few cases to judge dielectric constant κ. No formation energy or thermal conductivity was compared.", "properties": {"density": {"bar": "met", "least_change_taken_as_resolved": "10%"}, "Young's modulus": {"bar": "missed, with an error in a change of 20%, against a bar of 13% and 44% for predicting no change", "least_change_taken_as_resolved": "22%"}, "refractive index": {"bar": "missed, with an error in a change of 11%, against a bar of 3.5% and 22% for predicting no change", "least_change_taken_as_resolved": "13%"}, "mean bond length": {"bar": "missed, with an error in a change of 2.7% among films, against a bar of 2% and 22% for predicting no change", "least_change_taken_as_resolved": "4%"}, "mean coordination number": {"bar": "missed, with an error in a change of 13% (15% among films), against a bar of 10% and 69% for predicting no change", "least_change_taken_as_resolved": "17%"}}, "failed": {"Tauc gap, between like materials": "an error in a change of 29%, against a bar of 9% and 24% for predicting no change"}}, "caution": "Some of these results are doubtful; see the notes after them.", "atoms_in_the_cell": {"Ge": 15, "S": 24, "Se": 6, "Te": 55}, "density_g_per_cm3": 4.723, "youngs_modulus_gpa": 18.169, "mean_coordination": 2.44, "mean_bond_length_angstrom": 2.548, "formation_energy_ev_per_atom": -0.043, "refractive_index": 3.417, "tauc_gap_ev": 0.942, "bulk_modulus_gpa": 14.796, "shear_modulus_gpa": 7.013, "hse06_gap_between_levels_at_gamma_ev": 1.189, "failures": ["It gave no response to a field. The electrons didn't reach self-consistency."], "structure_from_the_learned_potential": {"cubic_cell_side_angstrom": 14.736, "positions_angstrom": {"Ge": [[8.367, 12.282, 11.437], [14.58, 13.272, 9.597], [1.106, 5.168, 13.609], [11.13, 13.666, 12.975], [6.279, 6.092, 9.854], [13.87, 4.637, 10.867], [13.26, 0.076, 1.03], [6.915, 7.086, 13.054], [14.177, 10.381, 9.188], [9.258, 0.845, 10.817], [10.492, 3.899, 10.177], [3.643, 6.408, 12.162], [6.03, 7.938, 1.644], [7.934, 9.38, 10.971], [14.485, 12.588, 13.199]], "S": [[8.725, 1.928, 12.673], [11.702, 0.649, 14.254], [9.083, 12.904, 13.448], [1.308, 11.597, 9.462], [12.77, 12.121, 8.958], [9.177, 2.366, 9.192], [0.191, 3.431, 12.44], [6.557, 11.01, 11.727], [0.333, 13.729, 0.304], [13.836, 9.195, 10.992], [13.988, 2.06, 1.644], [9.87, 5.858, 9.423], [4.043, 5.892, 10.005], [6.981, 6.285, 0.385], [14.594, 14.203, 11.635], [8.769, 8.242, 12.665], [0.669, 5.624, 9.547], [7.011, 5.244, 11.787], [3.335, 9.937, 7.161], [1.469, 6.981, 12.308], [9.583, 10.756, 10.31], [11.199, 14.494, 10.88], [12.624, 6.069, 12.04], [7.001, 8.188, 9.318]], "Se": [[6.991, 7.411, 3.76], [4.945, 8.344, 12.634], [12.667, 3.182, 9.453], [7.517, 14.1, 10.24], [12.326, 11.669, 13.27], [1.199, 10.743, 13.136]], "Te": [[9.194, 12.2, 4.797], [0.436, 0.636, 8.185], [2.843, 14.158, 2.766], [6.858, 11.45, 6.976], [10.431, 3.697, 12.754], [0.391, 4.354, 7.465], [2.225, 8.198, 8.5], [6.366, 14.27, 6.711], [10.592, 6.765, 2.718], [2.701, 1.011, 4.951], [2.887, 2.673, 10.932], [13.732, 11.37, 3.204], [14.065, 5.488, 0.709], [4.701, 11.13, 8.826], [9.576, 4.156, 4.605], [5.533, 2.171, 10.359], [11.505, 9.009, 1.247], [11.921, 9.871, 5.589], [0.704, 12.019, 5.32], [12.597, 6.94, 4.615], [6.778, 10.246, 0.651], [6.844, 4.994, 7.572], [5.225, 10.874, 4.462], [5.219, 2.69, 7.662], [13.056, 3.92, 4.963], [9.108, 10.652, 2.001], [11.936, 7.637, 10.271], [3.653, 4.762, 14.231], [12.089, 13.596, 3.031], [3.962, 13.57, 11.808], [5.959, 13.765, 0.308], [11.209, 0.962, 6.49], [3.291, 12.001, 13.995], [8.305, 2.064, 1.157], [2.911, 1.016, 13.153], [13.753, 0.149, 5.794], [5.342, 2.547, 4.269], [1.44, 4.329, 3.836], [8.718, 14.603, 3.189], [1.318, 9.399, 4.66], [10.231, 8.7, 7.462], [11.777, 2.855, 2.725], [5.521, 1.73, 14.57], [14.37, 8.159, 1.034], [5.894, 13.968, 3.074], [2.12, 6.029, 6.032], [11.188, 6.101, 7.009], [7.473, 4.068, 2.859], [9.869, 13.487, 7.262], [14.403, 8.72, 7.16], [5.166, 8.27, 5.391], [3.06, 10.382, 2.462], [3.384, 7.786, 1.474], [3.644, 14.23, 7.218], [4.039, 4.69, 3.007]]}}, "structure_relaxed_by_dft": {"cubic_cell_side_angstrom": 14.869, "positions_angstrom": {"Ge": [[8.403, 12.514, 11.663], [14.605, 13.513, 9.934], [1.246, 5.223, 13.679], [11.122, 13.899, 13.313], [6.326, 6.35, 9.77], [14.074, 4.555, 10.879], [13.273, 0.314, 1.209], [7.073, 7.183, 12.978], [14.173, 10.6, 9.423], [9.224, 1.052, 11.241], [10.721, 3.924, 10.197], [3.748, 6.504, 12.141], [6.219, 7.746, 1.468], [8.012, 9.626, 10.991], [14.563, 12.989, 13.518]], "S": [[8.835, 2.382, 12.978], [11.682, 0.785, 14.552], [9.134, 12.956, 13.754], [1.187, 11.779, 9.891], [12.777, 12.368, 9.361], [9.241, 2.399, 9.456], [0.261, 3.48, 12.579], [6.595, 11.174, 11.84], [0.286, 14.227, 0.42], [13.857, 9.208, 11.064], [13.919, 2.352, 1.756], [10.211, 5.799, 9.173], [4.085, 6.176, 9.92], [7.235, 6.222, 0.112], [14.661, 14.558, 11.908], [8.895, 8.406, 12.615], [0.879, 5.449, 9.653], [7.103, 5.403, 11.644], [3.559, 9.396, 7.151], [1.564, 7.047, 12.372], [9.608, 11.08, 10.371], [11.11, 14.726, 11.224], [12.78, 6.102, 11.874], [7.11, 8.453, 9.293]], "Se": [[7.245, 7.14, 3.542], [5.076, 8.443, 12.66], [12.85, 3.061, 9.519], [7.406, 14.461, 10.777], [12.443, 11.981, 13.553], [1.025, 11.062, 13.435]], "Te": [[9.703, 12.357, 5.759], [0.401, 0.504, 8.284], [2.262, 14.287, 3.407], [7.293, 11.447, 7.055], [10.653, 4.055, 12.784], [1.079, 4.113, 7.62], [1.831, 8.21, 8.396], [5.241, 14.442, 6.499], [11.04, 6.914, 2.162], [3.08, 1.142, 5.435], [3.066, 2.689, 10.92], [13.914, 11.571, 3.14], [14.31, 5.694, 0.619], [4.622, 10.854, 8.771], [9.656, 4.591, 4.886], [5.759, 2.388, 10.301], [11.067, 9.499, 1.21], [11.529, 9.898, 5.395], [1.053, 12.276, 4.973], [12.81, 7.327, 4.277], [6.846, 10.181, 0.718], [7.054, 5.267, 7.559], [5.776, 10.658, 4.845], [5.693, 2.796, 7.561], [13.384, 3.684, 5.369], [8.899, 10.577, 2.499], [12.052, 7.605, 10.038], [3.842, 4.798, 14.195], [12.193, 13.78, 3.152], [3.86, 13.526, 12.044], [5.97, 13.629, 0.365], [11.401, 1.352, 6.5], [3.191, 12.165, 14.36], [8.465, 1.65, 1.47], [3.13, 1.078, 13.159], [13.641, 14.64, 6.118], [5.54, 2.639, 4.181], [1.382, 4.073, 3.933], [8.385, 14.645, 3.485], [0.883, 8.837, 3.246], [10.056, 8.376, 7.177], [11.842, 3.29, 3.035], [5.754, 1.47, 14.731], [14.796, 8.368, 0.635], [5.703, 13.819, 3.115], [1.689, 6.165, 5.829], [11.702, 5.961, 6.602], [7.668, 4.005, 2.809], [9.787, 14.292, 7.72], [14.487, 9.38, 7.131], [5.515, 7.941, 5.255], [3.247, 10.107, 2.462], [3.618, 7.598, 1.175], [3.24, 13.136, 8.02], [3.952, 4.526, 2.822]]}}, "notes_on_the_results": {"known_limit": "A later test found that the cells of amorphous Ge₁₅Te₅₅S₂₄Se₆ have partly unmixed. On average, Te is 81% of the atoms in a cell's richer half and 33% in the other, where a random mix would give about 63% and 47%. The means over the cells may therefore depend on their size, and needn't be a uniform film's. "}, "run_times": ["melt and quench on a learned NEP in LAMMPS, and an anneal on PET-MAD-S 1.6, 6 runs (100 atoms): 748 to 1,138 s each on 4 vCPUs (AMD EPYC, Intel Xeon).", "r²SCAN+rVV10 relaxation in VASP, 6 runs (100 atoms): 879 to 3,517 s each on 16 vCPUs (AMD EPYC, Intel Xeon).", "r²SCAN response to a field in VASP (100 atoms): 2,191 s on 16 vCPUs (Intel Xeon).", "r²SCAN+rVV10 force constants in VASP (100 atoms): 539 s on 16 vCPUs (AMD EPYC).", "r²SCAN+rVV10 elastic constants in VASP, 5 runs (100 atoms): 1,152 to 2,115 s each on 16 vCPUs (AMD EPYC, Intel Xeon).", "HSE06 levels in VASP, 4 runs (100 atoms): 155 to 256 s each on 16 vCPUs (AMD EPYC, Intel Xeon).", "r²SCAN optical spectrum in VASP, 4 runs (100 atoms): 424 to 893 s each on 16 vCPUs (AMD EPYC, Intel Xeon).", "r²SCAN response to a field in VASP, with no result, 3 runs: 105 to 10,881 s each on 16 vCPUs (AMD EPYC, Intel Xeon).", "r²SCAN+rVV10 elastic constants in VASP, with no result: 380 s on 16 vCPUs (AMD EPYC)."]}